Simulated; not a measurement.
{"material": "amorphous Ti₃₈Hf₃₁Si₂₅Ta₆ oxide", "family": "amorphous high-κ oxides", "design": {"base": "Ti", "second": "Hf", "second_percent": 31, "third": "Ta", "third_percent": 6, "fourth": "Si", "fourth_percent": 25, "nitrogen": 0}, "nominal_atomic_percent": {"Hf": 10.23, "O": 67.0, "Si": 8.25, "Ta": 1.98, "Ti": 12.54}, "method": "One cell of this glass, which learned potentials quenched from the melt and DFT then relaxed. One cell's values scatter about the glass's. Springs kept the hot anions from pairing. So fast a quench leaves more disorder than a real glass has, and the composition may really crystallise or unmix. VASP then calculated the cells in r²SCAN+rVV10 at one k-point, without spin. A cell counts as relaxed if no force is over 0.15 eV/Å. A learned potential proposes how the ions follow a strain or a field, and directions in which it slides are pinned. That can leave one cell's modulus a fifth too high. The moduli are Voigt's averages, an upper bound. Neighbours are counted within 1.32 times the cation's usual distance to its three nearest anions, and their means are over the cations. The mean bond length averages each kind of bond's median. The formation energy is from the elements' crystals and molecules, whose runs had their own cutoff and k-meshes, with no correction. The electrons' responses are plain r²SCAN's. The spectrum is of independent electrons on a finer mesh, with the empty bands raised by HSE06's shift. Tauc's line is fitted where α is 30,000 to 200,000 per cm, and no gap is given where it ends well below the cells' lowest transitions. The index is at 633 nm, from ε∞ in a finite field, with that spectrum's dispersion.", "check_against_measurements": {"summary": "Against measurements on dense films and bulk glasses of oxides and oxynitrides, this method's mean error, and its root-mean-square error in a change, were: density 1% low and 5% (45 cases); Young's modulus 18% low and 21% (29 cases); index 1% high and 3% (34 cases); dielectric constant κ 3% low and 37% (76 cases); Tauc gap 13% low and 23% (31 cases, and 1 with no value). Over amorphous materials of all sorts, they were 1% high and 2% for 50 bond lengths, and 1% high and 13% for 53 coordination numbers. No formation energy or thermal conductivity was compared.", "properties": {"density": {"bar": "met", "least_change_taken_as_resolved": "12%"}, "Young's modulus": {"bar": "missed, with an error in a change of 21% (23% among films), against a bar of 11% and 64% for predicting no change", "least_change_taken_as_resolved": "26%"}, "refractive index": {"bar": "missed, with an error in a change of 4.1% among films, against a bar of 3.5% and 19% for predicting no change", "least_change_taken_as_resolved": "7%"}, "dielectric constant κ": {"bar": "missed, with an error in a change of 37% (45% among films), against a bar of 15% and 90% for predicting no change", "least_change_taken_as_resolved": "57%"}, "Tauc gap": {"bar": "missed, with an error in a change of 23%, against a bar of 9% and 39% for predicting no change", "least_change_taken_as_resolved": "26%"}, "mean bond length": {"bar": "missed, with an error in a change of 2.7% among films, against a bar of 2% and 22% for predicting no change", "least_change_taken_as_resolved": "4%"}, "mean coordination number": {"bar": "missed, with an error in a change of 13% (15% among films), against a bar of 10% and 69% for predicting no change", "least_change_taken_as_resolved": "17%"}}}, "atoms_in_the_cell": {"Hf": 10, "O": 65, "Si": 8, "Ta": 2, "Ti": 12}, "density_g_per_cm3": 5.742, "youngs_modulus_gpa": 115.569, "mean_coordination": 5.469, "mean_bond_length_angstrom": 1.948, "formation_energy_ev_per_atom": -3.307, "static_dielectric_constant": 17.574, "refractive_index": 2.078, "tauc_gap_ev": 4.23, "bulk_modulus_gpa": 99.8, "shear_modulus_gpa": 44.212, "electronic_dielectric_constant": 4.15, "hse06_gap_between_levels_at_gamma_ev": 4.263, "failures": [], "structure_from_the_learned_potential": {"cubic_cell_side_angstrom": 10.516, "positions_angstrom": {"Hf": [[0.375, 8.561, 2.191], [2.727, 8.13, 6.731], [9.783, 2.327, 4.114], [4.114, 0.068, 9.056], [0.313, 3.801, 9.762], [10.448, 10.144, 6.82], [8.035, 1.005, 1.327], [2.247, 0.646, 4.526], [5.573, 6.476, 0.889], [8.04, 5.737, 9.384]], "O": [[0.166, 0.918, 5.237], [9.693, 10.488, 8.711], [2.518, 6.989, 4.907], [7.16, 2.905, 1.86], [5.335, 7.3, 4.33], [6.456, 7.463, 9.71], [2.842, 2.199, 5.761], [7.44, 10.115, 10.239], [0.775, 8.487, 0.091], [4.517, 3.571, 7.178], [5.881, 1.498, 5.76], [0.534, 6.545, 1.828], [9.047, 9.444, 1.476], [7.884, 6.881, 5.09], [4.857, 2.497, 9.801], [9.795, 8.022, 3.691], [9.171, 4.59, 0.284], [0.972, 3.931, 1.299], [3.116, 1.54, 8.124], [1.897, 10.0, 6.174], [4.346, 3.812, 1.442], [0.453, 1.841, 10.274], [1.281, 2.066, 3.421], [3.812, 4.711, 4.672], [10.435, 6.333, 5.677], [2.012, 10.291, 9.184], [4.185, 9.044, 5.562], [4.027, 1.667, 3.683], [2.574, 3.778, 9.587], [4.229, 6.213, 9.937], [0.909, 8.306, 7.731], [1.381, 4.88, 3.703], [6.374, 5.423, 2.535], [8.585, 6.114, 7.332], [0.628, 5.719, 8.862], [6.239, 8.494, 1.549], [6.457, 5.03, 5.622], [3.91, 7.007, 2.169], [6.735, 9.636, 5.06], [9.395, 8.758, 6.094], [6.529, 4.723, 10.361], [8.061, 1.262, 4.195], [8.275, 1.898, 10.129], [6.214, 7.631, 6.776], [8.26, 0.609, 6.728], [9.447, 4.479, 2.889], [0.983, 0.028, 1.454], [9.202, 4.165, 8.465], [7.019, 2.629, 8.1], [5.972, 0.222, 8.292], [1.748, 4.725, 6.312], [3.692, 6.469, 7.254], [6.053, 0.698, 1.936], [4.372, 9.957, 0.368], [5.74, 3.394, 3.919], [2.906, 1.848, 0.947], [6.345, 5.519, 7.997], [1.924, 9.188, 3.447], [9.53, 3.667, 5.612], [9.032, 7.627, 9.508], [9.661, 1.811, 2.141], [7.866, 6.566, 1.003], [4.409, 9.595, 3.026], [0.752, 3.158, 7.798], [3.994, 8.728, 8.267]], "Si": [[0.442, 5.049, 2.395], [7.173, 6.24, 6.494], [9.39, 7.462, 5.123], [7.221, 0.633, 5.431], [5.705, 8.468, 5.442], [2.313, 5.352, 4.925], [5.248, 9.795, 1.682], [3.589, 3.091, 0.158]], "Ta": [[7.708, 0.818, 8.661], [10.248, 4.772, 6.884]], "Ti": [[3.542, 8.061, 3.521], [4.901, 6.997, 8.484], [7.869, 8.399, 0.414], [4.61, 2.731, 5.35], [5.215, 2.482, 2.462], [0.315, 7.452, 9.209], [5.777, 3.688, 8.624], [0.599, 10.426, 10.069], [5.528, 5.384, 4.158], [7.952, 4.574, 1.663], [2.627, 3.077, 7.564], [1.13, 1.859, 1.562]]}}, "structure_relaxed_by_dft": {"cubic_cell_side_angstrom": 10.485, "positions_angstrom": {"Hf": [[0.388, 8.539, 2.17], [2.713, 8.109, 6.716], [9.765, 2.32, 4.091], [4.059, 0.049, 9.049], [0.3, 3.774, 9.733], [10.42, 10.117, 6.814], [8.018, 0.998, 1.338], [2.241, 0.645, 4.532], [5.562, 6.457, 0.899], [8.033, 5.723, 9.362]], "O": [[0.181, 0.906, 5.22], [9.631, 10.436, 8.701], [2.506, 6.965, 4.904], [7.156, 2.905, 1.858], [5.31, 7.263, 4.324], [6.435, 7.453, 9.687], [2.832, 2.187, 5.763], [7.365, 10.094, 10.231], [0.827, 8.449, 0.085], [4.508, 3.568, 7.152], [5.867, 1.485, 5.734], [0.556, 6.526, 1.822], [9.067, 9.459, 1.406], [7.841, 6.859, 5.071], [4.863, 2.547, 9.797], [9.715, 8.0, 3.626], [9.175, 4.626, 0.292], [0.986, 3.913, 1.282], [3.127, 1.568, 8.154], [1.899, 9.967, 6.178], [4.319, 3.866, 1.454], [0.471, 1.821, 10.24], [1.292, 2.067, 3.412], [3.811, 4.689, 4.673], [10.389, 6.298, 5.615], [1.935, 10.253, 9.063], [4.173, 9.015, 5.564], [4.0, 1.678, 3.659], [2.551, 3.794, 9.549], [4.226, 6.166, 9.91], [0.883, 8.243, 7.684], [1.406, 4.844, 3.682], [6.374, 5.414, 2.538], [8.577, 6.107, 7.315], [0.632, 5.68, 8.817], [6.215, 8.478, 1.562], [6.442, 4.995, 5.625], [3.902, 6.981, 2.162], [6.727, 9.596, 5.018], [9.386, 8.738, 6.042], [6.528, 4.727, 10.351], [8.049, 1.243, 4.15], [8.272, 1.885, 10.101], [6.198, 7.615, 6.769], [8.232, 0.601, 6.706], [9.44, 4.454, 2.884], [1.029, 0.019, 1.447], [9.156, 4.133, 8.443], [6.993, 2.615, 8.063], [5.91, 0.218, 8.274], [1.734, 4.715, 6.304], [3.695, 6.432, 7.222], [6.02, 0.709, 1.931], [4.309, 9.915, 0.396], [5.737, 3.374, 3.908], [2.927, 1.861, 0.93], [6.346, 5.513, 7.982], [1.905, 9.153, 3.451], [9.484, 3.639, 5.597], [9.025, 7.602, 9.495], [9.662, 1.812, 2.112], [7.837, 6.564, 1.013], [4.384, 9.575, 3.054], [0.73, 3.122, 7.771], [3.946, 8.681, 8.272]], "Si": [[0.459, 5.027, 2.382], [7.153, 6.221, 6.487], [9.351, 7.442, 5.072], [7.208, 0.624, 5.395], [5.692, 8.439, 5.423], [2.312, 5.329, 4.914], [5.213, 9.774, 1.7], [3.576, 3.137, 0.161]], "Ta": [[7.658, 0.813, 8.639], [10.206, 4.76, 6.859]], "Ti": [[3.516, 8.033, 3.515], [4.881, 6.972, 8.461], [7.834, 8.38, 0.4], [4.608, 2.731, 5.347], [5.173, 2.489, 2.448], [0.334, 7.412, 9.183], [5.762, 3.69, 8.59], [0.571, 10.395, 10.04], [5.53, 5.361, 4.153], [7.934, 4.564, 1.661], [2.598, 3.079, 7.544], [1.145, 1.848, 1.566]]}}, "run_times": ["melt and quench on the learned potential PET-MAD-S 1.6 (with VASP's single points, to correct its pressure), 6 runs (97 to 100 atoms): 7,419 to 13,125 s each on 4 vCPUs (AMD EPYC).", "r²SCAN+rVV10 relaxation in VASP, 6 runs (97 to 100 atoms): 286 to 5,354 s each on 16 vCPUs (AMD EPYC, Intel Xeon).", "r²SCAN response to a field in VASP, 3 runs (97 atoms): 860 to 1,755 s each on 16 vCPUs (AMD EPYC, Intel Xeon).", "r²SCAN+rVV10 force constants in VASP, 3 runs (97 atoms): 619 to 777 s each on 16 vCPUs (AMD EPYC, Intel Xeon).", "r²SCAN+rVV10 elastic constants in VASP, 5 runs (97 to 100 atoms): 1,011 to 2,375 s each on 16 vCPUs (AMD EPYC, Intel Xeon).", "HSE06 levels in VASP, 3 runs (97 atoms): 132 to 289 s each on 16 vCPUs (AMD EPYC, Intel Xeon).", "r²SCAN optical spectrum in VASP, 3 runs (97 atoms): 558 to 768 s each on 16 vCPUs (AMD EPYC, Intel Xeon)."]}